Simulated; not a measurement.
{"material": "amorphous Hf₅₁Ti₃₉Zr₁₀ oxide", "nominal_atomic_percent": {"Hf": 17.0, "O": 66.67, "Ti": 13.0, "Zr": 3.33}, "how_its_cells_were_made": "The learned potential PET-MAD-S 1.6 cooled 6 melts of about 100 atoms (starting temperature 4000 to 4300 K) at 88 to 280 K/ps, with its pressure corrected to DFT's, to 45% of their starting temperature, and then to 300 K in a few ps. VASP, in r²SCAN+rVV10 without spin, then relaxed each glass's atoms and volume at 0 K. Springs kept the hot anions from pairing. So fast a quench leaves more disorder than a real glass has, and the composition may really crystallise or unmix.", "cell": "Number 3 of 6. One cell's values scatter about the glass's.", "atoms_in_the_cell": {"Hf": 17, "O": 66, "Ti": 13, "Zr": 3}, "structure": {"method": "A learned potential's quench, last relaxed in r²SCAN+rVV10 by our DFT code.", "cubic_cell_side_angstrom": 10.615, "positions_angstrom": {"Hf": [[2.73, 0.96, 3.23], [8.66, 0.33, 5.91], [6.25, 9.94, 3.27], [2.03, 1.04, 7.17], [1.49, 4.48, 6.16], [10.13, 9.54, 9.04], [9.89, 6.05, 8.2], [7.96, 0.01, 0.52], [7.3, 3.25, 6.84], [7.6, 4.16, 9.57], [4.72, 4.17, 4.26], [5.06, 2.04, 9.22], [2.19, 2.41, 0.28], [4.33, 6.54, 2.0], [2.02, 7.82, 3.99], [10.28, 2.16, 8.81], [5.22, 7.7, 5.2]], "O": [[2.13, 9.69, 7.52], [0.24, 7.85, 8.2], [8.4, 8.94, 9.98], [3.22, 7.66, 5.82], [5.37, 5.99, 3.94], [8.24, 2.46, 8.56], [1.55, 5.29, 8.06], [3.04, 7.2, 8.58], [8.73, 3.3, 3.1], [7.96, 4.96, 7.5], [10.17, 0.88, 4.38], [3.97, 7.94, 3.42], [8.88, 2.43, 5.92], [6.63, 0.87, 7.03], [6.13, 8.65, 6.95], [4.51, 2.11, 3.5], [8.54, 7.32, 6.99], [7.87, 6.25, 9.47], [5.93, 3.58, 8.33], [5.93, 3.04, 5.45], [9.54, 0.62, 10.0], [6.32, 6.34, 1.37], [10.53, 7.88, 3.22], [8.49, 5.81, 4.22], [10.5, 0.46, 7.5], [4.89, 9.92, 4.9], [1.99, 2.66, 2.39], [6.76, 9.11, 1.32], [5.75, 6.2, 6.6], [1.7, 1.44, 9.18], [7.15, 0.55, 4.57], [8.54, 4.32, 0.72], [1.97, 6.79, 2.05], [6.25, 3.07, 0.12], [4.09, 6.06, 10.52], [2.11, 0.41, 1.15], [0.04, 6.23, 10.3], [8.45, 9.81, 7.65], [10.58, 5.12, 2.14], [6.79, 8.27, 4.07], [9.84, 4.21, 9.11], [6.21, 3.87, 2.66], [6.07, 7.91, 9.31], [3.54, 4.73, 2.59], [0.37, 8.75, 0.25], [1.83, 4.51, 0.37], [10.36, 5.62, 6.28], [4.06, 9.83, 9.55], [8.8, 7.01, 1.44], [1.74, 5.79, 4.38], [0.15, 2.66, 0.19], [9.19, 9.28, 4.93], [3.87, 8.33, 0.88], [3.47, 3.47, 9.43], [1.58, 9.85, 3.54], [0.78, 7.98, 5.65], [4.34, 10.47, 2.41], [2.8, 1.13, 5.27], [6.83, 1.06, 1.92], [3.36, 4.09, 5.68], [4.22, 1.63, 0.49], [0.9, 2.77, 7.06], [0.73, 3.62, 4.36], [6.45, 0.45, 9.67], [4.09, 1.35, 7.52], [9.21, 10.24, 2.09]], "Ti": [[10.25, 9.81, 3.44], [3.66, 10.21, 0.72], [1.95, 7.99, 7.17], [6.9, 6.88, 7.73], [7.41, 7.54, 0.42], [10.4, 4.48, 0.39], [9.79, 2.7, 4.3], [6.74, 9.92, 8.15], [4.25, 7.97, 9.69], [1.63, 4.71, 2.89], [0.21, 7.31, 1.24], [5.67, 2.39, 1.76], [2.79, 5.19, 9.53]], "Zr": [[4.99, 1.14, 5.61], [9.5, 7.2, 5.16], [7.88, 5.17, 2.5]]}}, "density": {"method": "The volume that VASP's r²SCAN+rVV10 gave after the learned potential's quench.", "known_error": "It was 4% from the measured density (root mean square) in 45 oxide glasses and dense films.", "g_per_cm3": 6.92}, "thermal_conductivity": {"method": "Calculated by the harmonic theory of Allen and Feldman, in r²SCAN+rVV10 without spin, by our plane-wave PAW DFT code. That relaxed the cell's atoms again at its volume, to 0.003 eV/Å, and found its force constants by perturbation theory, at 500 eV and Γ. They were interpolated to 4×4×4 wavevectors, with the long-ranged forces of the Born charges. A mode's diffusivity sums its couplings to the others by the heat flux, and we gave that sum's delta function a Gaussian's standard deviation of 1.2 meV, which is four spacings of the lower half of the modes. The modes have Bose–Einstein statistics, and the structure is frozen at every temperature. Anharmonicity, the long free paths of sound waves, any electrons' heat and a film's interfaces are left out.", "known_error": "It usually reads low, and it failed its check on films. For about 55 bulk oxide glasses at room temperature, it gave a median 0.8 of the measured value, and 0.65 to 1.1 for eight in ten. About a quarter of those were measured as diffusivities, which we multiplied by our own heat capacities. For 19 oxide and nitride films the median was 0.8 too, but that range was 0.5 to 1.6, and it predicted the changes between one laboratory's films no better than assuming none. In–Zn and In–Ga–Zn oxides read 0.45 to 0.75, and no oxide of Hf or Zr could be checked. Other temperatures are nearly unchecked, and the cold values can be much lower still, as Si₃N₄'s was at 100 K.", "at_300_k_w_per_m_k": 0.878, "along_x_y_and_z_at_300_k_w_per_m_k": [0.811, 0.875, 0.949], "by_temperature_w_per_m_k": {"100 K": 0.399, "150 K": 0.575, "200 K": 0.709, "250 K": 0.807, "300 K": 0.878, "400 K": 0.969, "500 K": 1.02, "600 K": 1.05}}, "dielectric_response": {"method": "Perturbation theory in r²SCAN+rVV10 by our DFT code, on a shifted 2×2×2 mesh, with the ions' part from the harmonic modes at Γ. One soft mode can dominate that part in a cell.", "known_error": "These weren't themselves checked against measurements. In 356 oxide cells both constants were a median 2% above those of a method in VASP, whose static constant erred by about 25% against measured oxides. That one was 1.6 to 1.8 times too high for five of nine films with much La or Zr, and only 0.4 to 0.6 of the four highest measured constants, those of Nb₂O₅, SrTa₂O₆, LaLuO₃ and a bismuth borate.", "electronic_dielectric_constant": 4.73, "static_dielectric_constant": 23.1, "mean_born_charges_e": {"Hf": 5.21, "O": -2.51, "Ti": 4.7, "Zr": 5.45}}, "notes_on_the_results": {"remarks": ["1 of the 6 melts showed Bragg peaks at first, and ended amorphous only when cooled again, faster."]}, "run_times": ["r²SCAN+rVV10 relaxation, perturbation theory with a field and Allen–Feldman sums in our DFT code (99 atoms): 626 s on 16 vCPUs (AMD EPYC)."]}